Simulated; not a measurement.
{"formula": "Ra2LuIrO6", "space_group": "Fm-3m", "property": "electric field gradients and quadrupole couplings", "method": {"name": "r²SCAN", "program": "dft", "known_error": "In our tests on 74 crystals, none a known magnet or with a U, 83 quadrupole couplings lay typically 10% from the measured ones, but small ones can be far off, and in four salts with nearly degenerate d orbitals Fe's Mössbauer splittings were mostly 1.6 to 3 times too large."}, "notes": ["The gradients are for atoms at rest. Vzz is the tensor's principal value of largest size. A coupling is the size of eQVzz/h, for the isotope's tabulated quadrupole moment Q (Stone, IAEA, INDC(NDS)-0833, 2021).", "Spin–orbit coupling is left out, which can move the gradients at and beside Lu and Ir. In our tests it moved some heavy elements' by next to nothing, and Bi's in Bi₂Se₃ by over half.", "The gradients are those of the magnetic state, whose order, uneven filling of the orbitals or slight distortion can give a site a gradient or an asymmetry that the structure's symmetry forbids. Where it makes a site's atoms differ, the largest is given. An NQR line leaves out the hyperfine field of that order, which would split it.", "The remaining notes are on the crystal's structure and ground state.", "Nearly all the compounds of Ra from which the hull is built are copies of like elements' compounds, so a missing competing phase is likelier than usual.", "Without a U, r²SCAN can turn an insulating oxide or halide with moments into a metal.", "The magnetic orders were compared without spin–orbit coupling, which is strong on Ir, and can change which is lowest.", "r²SCAN can give a metal moments that are too large, or that the real one lacks, and can choose the wrong order."], "caution": "The crystal's structure or ground state is in some doubt; see the notes after the results.", "structure": {"cell": {"a": 8.374}, "sites": [["Ra", "8c", 0.25, 0.25, 0.25], ["Lu", "4a", 0, 0, 0], ["Ir", "4b", 0.5, 0.5, 0.5], ["O", "24e", 0.2629, 0, 0]], "relaxed_in": "r²SCAN", "starting_structure": "a guess, made by putting other elements into another crystal's structure, with its cell estimated from like compounds, by learned potentials and a fit to DFT's volumes"}, "values": {"sites": {"Ra": {"Vzz_1e21_V_per_m2": 0.0}, "Lu": {"Vzz_1e21_V_per_m2": 0.0}, "Ir": {"Vzz_1e21_V_per_m2": 0.0}, "O": {"Vzz_1e21_V_per_m2": 8.03, "asymmetry": 0.0, "Vzz_axis": "along ⟨100⟩ (along its bonds to Ir and Lu)", "isotope": "17O", "quadrupole_coupling_size_MHz": 4.97, "highest_NQR_line_MHz": 1.49}}}, "ground_state": {"method": "r²SCAN", "program": "dft", "energy_above_hull_meV_per_atom": 0, "magnetic_order": "ferromagnetic"}, "notes_on_the_results": {"notes": ["Among the atoms of O, Vzz lies along 3 different directions.", "By Löwdin's projections, O's p orbital along the axis of Vzz holds 1.53 electrons, and the two across it 1.70 each on average. These counts move charge from anions to cations, so they compare only between sites with like neighbours, and to about 0.03 electron. In our tests an imbalance of under 0.2 electron followed the gradient poorly.", "The remaining notes are on the crystal's structure and ground state.", "The Ir ions lie on a symmetry axis and, by a rough count from the net moment, may have their d level partly filled. Uniform strains that split it led to no clearly lower state, but no run started from a Jahn–Teller distortion that alternates from ion to ion. So r²SCAN could have missed a gap that needs such a distortion, or an order of the orbitals or charges.", "By the formula's charges, its Ir has four 5d electrons, and in an octahedron spin–orbit coupling usually leaves such an ion with no moment (J = 0). So the real crystal may well have no moments on Ir, and no order of them. In our tests K₂OsBr₆ and Ba₂YIrO₆ kept their moments even with the coupling, though both are really non-magnetic (Warzanowski et al., doi:10.1103/PhysRevB.108.125120, 2023; and Hammerath et al., arXiv:1707.06027, 2017)."]}, "run_times": {"this_property": ["r²SCAN single point with electric field gradients, 2 runs (10 atoms, spin-polarised): 13 s (11×11×11 k-mesh) and 28 s (14×14×14 k-mesh) on 16 vCPUs.", "r²SCAN single point (10 atoms, 1,024 k-points, spin-polarised): 67 s on 4 vCPUs (Intel Xeon).", "Together these used 15 vCPU-minutes."]}}